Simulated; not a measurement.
{"material": "amorphous Si₄₂Al₃₄Sr₂₄ oxide", "nominal_atomic_percent": {"Al": 13.13, "O": 61.39, "Si": 16.22, "Sr": 9.27}, "how_its_cells_were_made": "The learned potential PET-MAD-S 1.6 cooled 6 melts of about 99 atoms (starting temperature 3900 to 4400 K) at 86 to 96 K/ps, with its pressure corrected to DFT's, to 45% of their starting temperature, and then to 300 K in a few ps. VASP, in r²SCAN+rVV10 without spin, then relaxed each glass's atoms and volume at 0 K. Springs kept the hot anions from pairing. So fast a quench leaves more disorder than a real glass has, and the composition may really crystallise or unmix.", "cell": "Number 4 of 6. One cell's values scatter about the glass's.", "atoms_in_the_cell": {"Al": 14, "O": 62, "Si": 16, "Sr": 9}, "structure": {"method": "A learned potential's quench, last relaxed in r²SCAN+rVV10 by our DFT code.", "cubic_cell_side_angstrom": 11.477, "positions_angstrom": {"Al": [[5.5, 11.05, 11.38], [4.79, 2.61, 0.08], [9.6, 6.89, 1.46], [11.31, 0.47, 6.91], [8.61, 1.37, 5.69], [9.44, 2.37, 0.63], [5.26, 5.18, 6.76], [4.33, 8.48, 1.05], [10.7, 8.85, 3.52], [2.45, 3.8, 10.01], [8.22, 5.91, 6.67], [10.16, 7.67, 6.11], [4.12, 0.26, 4.41], [6.92, 3.91, 0.54]], "O": [[10.49, 10.91, 8.07], [3.91, 3.93, 10.9], [9.55, 10.7, 3.42], [0.06, 4.7, 4.28], [4.02, 6.16, 7.54], [4.16, 10.8, 5.85], [8.11, 11.11, 5.73], [4.42, 0.93, 0.2], [11.28, 11.1, 10.72], [2.47, 2.05, 9.68], [10.05, 1.6, 6.55], [3.08, 11.46, 8.29], [0.09, 8.24, 6.9], [6.63, 10.58, 1.23], [5.84, 3.92, 7.84], [0.87, 9.37, 9.18], [6.88, 7.66, 9.81], [9.88, 0.98, 1.58], [5.1, 9.69, 8.07], [6.43, 2.63, 10.76], [10.61, 6.06, 0.3], [9.6, 5.98, 5.52], [6.69, 0.03, 10.11], [2.6, 11.41, 3.65], [7.61, 1.99, 8.47], [0.68, 9.76, 3.57], [4.86, 9.16, 2.61], [7.33, 2.54, 5.99], [7.16, 5.36, 11.13], [1.72, 5.74, 6.15], [7.24, 9.55, 3.65], [0.9, 1.52, 7.81], [0.84, 11.18, 5.74], [5.45, 3.55, 1.48], [8.44, 4.39, 7.6], [2.44, 5.67, 3.61], [11.25, 7.32, 4.31], [8.82, 1.55, 10.65], [10.86, 4.94, 9.46], [0.09, 0.9, 3.57], [2.21, 4.44, 8.43], [6.61, 6.06, 6.17], [2.86, 7.72, 1.43], [2.66, 9.11, 7.22], [5.38, 7.18, 0.45], [8.17, 3.21, 1.45], [9.5, 5.86, 2.86], [2.08, 3.34, 5.03], [4.44, 4.3, 5.52], [3.39, 2.25, 7.04], [4.36, 9.7, 11.22], [10.2, 8.46, 1.94], [8.91, 1.65, 3.97], [8.86, 7.45, 7.34], [1.84, 7.05, 8.49], [1.42, 4.65, 11.19], [9.45, 8.88, 4.97], [10.7, 3.33, 0.0], [5.59, 0.1, 3.43], [8.16, 7.51, 0.62], [4.31, 1.96, 4.6], [9.64, 9.24, 9.82]], "Si": [[3.82, 10.3, 7.32], [7.23, 3.26, 7.47], [2.43, 5.78, 7.62], [10.02, 0.82, 3.15], [11.28, 4.78, 11.01], [6.07, 10.21, 2.72], [8.46, 10.11, 4.53], [1.09, 11.22, 4.16], [1.63, 4.88, 4.73], [2.47, 1.51, 8.14], [7.35, 1.51, 10.0], [6.86, 6.96, 11.27], [3.56, 2.97, 5.59], [10.91, 10.19, 9.46], [1.31, 8.48, 7.88], [10.46, 5.87, 4.12]], "Sr": [[2.24, 11.25, 10.86], [4.46, 7.8, 9.34], [2.55, 8.1, 3.75], [9.4, 6.82, 9.64], [7.6, 9.6, 8.25], [6.49, 2.63, 3.53], [10.31, 2.76, 8.74], [9.18, 10.22, 0.57], [3.26, 5.37, 1.36]]}}, "density": {"method": "The volume that VASP's r²SCAN+rVV10 gave after the learned potential's quench.", "known_error": "It was 4% from the measured density (root mean square) in 45 oxide glasses and dense films.", "g_per_cm3": 2.86}, "thermal_conductivity": {"method": "Calculated by the harmonic theory of Allen and Feldman, in r²SCAN+rVV10 without spin, by our plane-wave PAW DFT code. That relaxed the cell's atoms again at its volume, to 0.003 eV/Å, and found its force constants by perturbation theory, at 500 eV and Γ. They were interpolated to 4×4×4 wavevectors, with the long-ranged forces of the Born charges. A mode's diffusivity sums its couplings to the others by the heat flux, and we gave that sum's delta function a Gaussian's standard deviation of 1.3 meV, which is four spacings of the lower half of the modes. The modes have Bose–Einstein statistics, and the structure is frozen at every temperature. Anharmonicity, the long free paths of sound waves, any electrons' heat and a film's interfaces are left out.", "known_error": "It usually reads low, and it failed its check on films. For about 55 bulk oxide glasses at room temperature, it gave a median 0.8 of the measured value, and 0.65 to 1.1 for eight in ten. About a quarter of those were measured as diffusivities, which we multiplied by our own heat capacities. For 19 oxide and nitride films the median was 0.8 too, but that range was 0.5 to 1.6, and it predicted the changes between one laboratory's films no better than assuming none. In–Zn and In–Ga–Zn oxides read 0.45 to 0.75, and no oxide of Hf or Zr could be checked. Other temperatures are nearly unchecked, and the cold values can be much lower still, as Si₃N₄'s was at 100 K.", "at_300_k_w_per_m_k": 0.718, "along_x_y_and_z_at_300_k_w_per_m_k": [0.75, 0.784, 0.62], "by_temperature_w_per_m_k": {"100 K": 0.385, "150 K": 0.514, "200 K": 0.604, "250 K": 0.669, "300 K": 0.718, "400 K": 0.784, "500 K": 0.824, "600 K": 0.85}}, "dielectric_response": {"method": "Perturbation theory in r²SCAN+rVV10 by our DFT code, on a shifted 2×2×2 mesh, with the ions' part from the harmonic modes at Γ. One soft mode can dominate that part in a cell.", "known_error": "These weren't themselves checked against measurements. In 356 oxide cells both constants were a median 2% above those of a method in VASP, whose static constant erred by about 25% against measured oxides. That one was 1.6 to 1.8 times too high for five of nine films with much La or Zr, and only 0.4 to 0.6 of the four highest measured constants, those of Nb₂O₅, SrTa₂O₆, LaLuO₃ and a bismuth borate.", "electronic_dielectric_constant": 2.4, "static_dielectric_constant": 6.45, "mean_born_charges_e": {"Al": 2.53, "O": -1.7, "Si": 3.04, "Sr": 2.39}}, "run_times": ["r²SCAN+rVV10 relaxation, perturbation theory with a field and Allen–Feldman sums in our DFT code (101 atoms): 442 s on 16 vCPUs (AMD EPYC)."]}